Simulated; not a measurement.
{"formula": "LaCoAl4Si2", "space_group": "P4/mmm", "property": "relaxed structure and formation energy", "method": {"name": "r²SCAN", "program": "dft", "known_error": "On alloys and other crystals with few anions or none in our tests, it missed measured formation enthalpies by 0.05 eV per atom and volumes by 1.5% on average. Its competing phases and elements may have used one too. Put on one zero, their energies agreed within 0.13 meV per atom in nine of ten, but about one magnetic run in fifty ended in another state."}, "notes": ["A learned potential took the relaxation's first steps, and DFT finished it. No distortion of lower symmetry was looked for, except any that an order of spins or orbitals brings, so the crystal may be unstable against one.", "The hull is built from a list of measured and predicted phases of these elements, in the same method. Most of those were relaxed by a learned potential and then loosely by DFT, which in a few left the potential's cell as it was.", "In our tests the cohesive energies of 22 transition metals missed by 0.4 eV per atom on average, and a compound carries its elements' errors in proportion.", "The states at the Fermi level are averaged over about 0.1 eV.", "The formation energy is relative to double hcp La, ferromagnetic fcc Co (lower in r²SCAN than its usual form), fcc Al and diamond Si.", "Our list of phases has no other structure of this formula, so none was compared.", "r²SCAN puts the magnetic metals Cr, Fe and Co too low in energy beside many of their compounds, so one that has been made can seem unstable, most of all where that element is among its competing phases. In our tests, the formation energies of CoSb, Co₂P, Zr₂Co, HfCo₂, FeGe, FeSi and Cr₃Si lay about 0.1 to 0.2 eV per atom above measured ones, but those of Pt's alloys with Cr or Fe (CrPt₃, FePt, FePt₃ and Fe₃Pt) lay about as far below."], "values": {"formation_energy_eV_per_atom": -0.49, "energy_above_hull_meV_per_atom": 0, "cohesive_energy_eV_per_atom": 4.53, "band_gap_eV": 0.0, "states_at_fermi_level_per_eV_per_atom": 0.22, "unenhanced_sommerfeld_coefficient_mJ_per_K2_per_mol_of_atoms": 0.51, "density_g_per_cm3": 4.33, "volume_Å3_per_atom": 17.35, "magnetic_order": "none", "dimensions_of_bonding": 3, "is_polar": false, "nearest_neighbours_Å": {"Si–Si": 2.33, "Co–Al": 2.44, "La–Si": 3.16}, "neighbours": {"La": "8 Si at 3.16 Å and 8 Al at 3.44 Å", "Co": "8 Al at 2.44 Å [cube]", "Al": "2 Co at 2.44 Å, 5 Al (1 at 2.56 and 4 at 2.94 Å), 2 Si at 2.61 Å and 2 La at 3.44 Å", "Si": "1 Si at 2.33 Å, 4 Al at 2.61 Å and 4 La at 3.16 Å"}, "lowest_mixture_of_other_formulas": [{"formula": "CoAl3", "space_group": "P6_3/mmc", "share_of_atoms": 0.5, "formation_energy_eV_per_atom": -0.366, "structure_is_by_analogy": true}, {"formula": "LaAlSi2", "space_group": "P-3m1", "share_of_atoms": 0.5, "formation_energy_eV_per_atom": -0.564, "structure_is_from": "the Materials Project"}], "energy_above_that_mixture_meV_per_atom": -25}, "structure": {"cell": {"a": 4.152, "c": 8.054}, "sites": [["La", "1a", 0, 0, 0], ["Co", "1b", 0, 0, 0.5], ["Al", "4i", 0, 0.5, 0.3411], ["Si", "2h", 0.5, 0.5, 0.1444]], "relaxed_in": "r²SCAN", "before_relaxation": {"source": "a guess, made by putting other elements into another crystal's structure, and relaxing or resizing it with learned potentials", "space_group": "P4/mmm", "cell": {"a": 4.124, "c": 8.074}, "sites": [["La", "1a", 0, 0, 0], ["Co", "1b", 0, 0, 0.5], ["Al", "4i", 0, 0.5, 0.3408], ["Si", "2h", 0.5, 0.5, 0.1448]]}}, "notes_on_the_results": {"notes": ["The relaxed crystal is itself among the listed phases, one built by analogy with a form of CeRhAl₄Si₂.", "No moments survive from a start with parallel spins.", "Its electrons could fill whole bands, but these overlap the next by at least 0.79 eV."]}, "run_times": {"relaxation_and_ground_state": ["The learned potential PET-OMat, first guess at the structure, which DFT may not use (8 atoms): 11 s on 4 vCPUs (AMD EPYC).", "r²SCAN single point, 4 runs (8 atoms): from 8 s (216 k-points, light settings) to 14 s (600 k-points) on 4 vCPUs (AMD EPYC), summing to 44 s.", "r²SCAN relaxation (8 atoms, 294 k-points, 5 steps): 16 s on 4 vCPUs (AMD EPYC).", "r²SCAN relaxation (8 atoms, 600 k-points, 4 steps): 11 s on 16 vCPUs (AMD EPYC).", "r²SCAN single point with band energies (8 atoms, 300 k-points, bands at 160 k-points): 17 s on 4 vCPUs (AMD EPYC).", "Together these used 8.8 vCPU-minutes."]}}